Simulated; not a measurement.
{"formula": "Mg2Nb2Ir3", "space_group": "R-3m", "property": "relaxed structure and formation energy", "method": {"name": "r²SCAN", "program": "dft", "known_error": "On alloys and other crystals with few anions or none in our tests, it missed measured formation enthalpies by 0.05 eV per atom and volumes by 1.5% on average. Its competing phases and elements may have used any of our builds. Put on one zero, their energies agreed within 0.13 meV per atom in nine of ten, but about one magnetic run in fifty ended in another state."}, "notes": ["A learned potential took the relaxation's first steps, and DFT finished it. No distortion of lower symmetry was looked for, except any that an order of spins or orbitals brings, so the crystal may be unstable against one.", "The values with spin–orbit coupling rest on a further run, with no atom moved. All the others leave it out.", "The hull is built from a list of measured and predicted phases of these elements, in the same method. Most of those were relaxed by a learned potential and then loosely by DFT, which in a few left the potential's cell as it was.", "In our tests the cohesive energies of 22 transition metals missed by 0.4 eV per atom on average, and a compound carries its elements' errors in proportion.", "The states at the Fermi level are averaged over about 0.1 eV.", "A label such as Ir1 counts that element's sites, in the structure's order.", "The formation energy is relative to hcp Mg, bcc Nb and fcc Ir.", "Our list of phases has no other structure of this formula, so none was compared."], "structure": {"cell": {"a": 4.449, "c": 21.589}, "sites": [["Mg", "6c", 0, 0, 0.1324], ["Nb", "6c", 0, 0, 0.3837], ["Ir", "3a", 0, 0, 0], ["Ir", "6c", 0, 0, 0.262]], "relaxed_in": "r²SCAN", "before_relaxation": {"source": "a calculated one from the Alexandria database", "space_group": "R-3m", "cell": {"a": 4.481, "c": 21.711}, "sites": [["Mg", "6c", 0, 0, 0.1325], ["Nb", "6c", 0, 0, 0.3841], ["Ir", "3a", 0, 0, 0], ["Ir", "6c", 0, 0, 0.2618]]}}, "values": {"formation_energy_eV_per_atom": -0.493, "energy_above_hull_meV_per_atom": 53, "cohesive_energy_eV_per_atom": 5.87, "band_gap_eV": 0.0, "states_at_fermi_level_per_eV_per_atom": 0.32, "unenhanced_sommerfeld_coefficient_mJ_per_K2_per_mol_of_atoms": 0.76, "density_g_per_cm3": 10.92, "volume_Å3_per_atom": 17.62, "magnetic_order": "none", "formation_energy_with_spin_orbit_eV_per_atom": -0.49, "band_gap_with_spin_orbit_eV": 0.0, "states_at_fermi_level_with_spin_orbit_per_eV_per_atom": 0.33, "dimensions_of_bonding": 3, "is_polar": false, "nearest_neighbours_Å": {"Nb–Ir": 2.61, "Mg–Ir": 2.8}, "neighbours": {"Mg": "5 Ir (1 at 2.80, 1 at 2.86 and 3 at 2.89 Å), 3 Mg at 2.96 Å and 3 Nb at 3.12 Å", "Nb": "7 Ir (3 at 2.61, 1 at 2.63 and 3 at 2.79 Å), 3 Mg at 3.12 Å and 3 Nb at 3.37 Å", "Ir1": "6 Nb at 2.79 Å, 2 Mg at 2.86 Å and 6 Ir at 2.99 Å", "Ir2": "4 Nb (3 at 2.61 and 1 at 2.63 Å), 4 Mg (1 at 2.80 and 3 at 2.89 Å) and 3 Ir at 2.99 Å"}, "lowest_mixture_of_other_formulas": [{"formula": "Mg2NbIr3", "space_group": "Cmmm", "share_of_atoms": 0.714, "formation_energy_eV_per_atom": -0.582, "structure_is_from": "Alexandria"}, {"formula": "Nb3Ir", "space_group": "Pm-3n", "share_of_atoms": 0.222, "formation_energy_eV_per_atom": -0.487, "structure_is_from": "the Materials Project"}, {"formula": "Mg3Ir", "space_group": "P6_3cm", "share_of_atoms": 0.064, "formation_energy_eV_per_atom": -0.35, "structure_is_from": "the Materials Project"}], "energy_above_that_mixture_meV_per_atom": 53}, "notes_on_the_results": {"notes": ["No lower state came from starting with parallel or opposed spins."]}, "run_times": {"relaxation_and_ground_state": ["The learned potential PET-MAD, first guess at the structure, which DFT may not use (7 atoms): 11 s on 4 vCPUs (AMD EPYC).", "r²SCAN single point, 7 runs: from 5 s (7 atoms, 256 k-points, light settings) to 17 s (14 atoms, 128 k-points, spin-polarised, light settings) on 4 vCPUs (AMD EPYC), summing to 72 s.", "r²SCAN single point, 2 runs (14 atoms, 128 k-points, spin-polarised, light settings): 11 to 12 s each on 16 vCPUs (AMD EPYC).", "r²SCAN relaxation (7 atoms, 338 k-points, 6 steps): 15 s on 4 vCPUs (AMD EPYC).", "r²SCAN relaxation (7 atoms, 864 k-points, 6 steps): 13 s on 16 vCPUs (AMD EPYC).", "r²SCAN single point with band energies (7 atoms, 392 k-points, bands at 180 k-points): 20 s on 4 vCPUs (AMD EPYC).", "r²SCAN single point with density of states (7 atoms, 196 k-points, 1,568-point k-mesh for the density of states): 13 s on 4 vCPUs (AMD EPYC).", "r²SCAN+SOC single point with density of states (7 atoms, 196 k-points, 1,568-point k-mesh for the density of states): 16 s on 16 vCPUs (AMD EPYC).", "Together these used 23 vCPU-minutes."]}}